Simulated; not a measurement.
{"formula": "Ho7Co4InGe12", "space_group": "P4/m", "property": "optical response and colour of a metal", "method": {"name": "r²SCAN", "program": "our DFT code", "known_error": "In our tests on 21 metals, its reflectance near 633 nm missed the measured one by 4 percentage points in the median, but by 19 to 28 in copper, TiN and AuAl₂, and in an earlier test by 38 in VN."}, "notes": ["The spectrum is that of independent particles, without local fields or spin–orbit coupling. The free electrons' damping isn't calculated, but taken as 0.1 eV. The transitions between bands are smeared by 0.1 eV, and their lifetimes, which would smooth peaks and dips, are left out.", "A reflectance is a flat surface's at normal incidence, and the colour is that of its mirror reflection in daylight. They and ε are means over polarisations. The film is free-standing and has that mean ε, and the sunlight is AM1.5G. The sphere is far smaller than the wavelength, and a value for a range is a mean over photon energy.", "The 4f electrons of Ho are held in the core, so every transition from or to them is missing.", "The lowest plasmon is taken as the first energy at which ε₁ rises through zero with an ε₂ under 2, or under 5 if that zero is sharp. The strongest peak of energy loss can lie far higher. Over 8 eV ε₁ often grazes zero, so the plasmon can be many eV wide, and another zero could have counted. Its energy hasn't been tested against measurement.", "The remaining notes are on the crystal's structure and ground state.", "Ho is calculated as trivalent, with its 4f electrons held in the core, so their moment and levels are left out. Its PAW file is pslibrary's, regenerated with an added f projector that was set by agreement with VASP."], "values": {"unscreened_plasma_energy_of_free_electrons_eV": 2.47, "least_unscreened_plasma_energy_over_polarisations_eV": 1.65, "polarisation_of_plasmon_and_onset": "along c", "lowest_plasmon_eV": 16.43, "interband_onset_eV": null, "reflectance_percent": {"450 nm": 48, "550 nm": 52, "633 nm": 51, "650 nm": 51}, "permittivity_at_633_nm": {"ε1": 6.5, "ε2": 21}, "interband_ε2": {"0.5 eV": 44, "0.75 eV": 28, "1 eV": 27, "1.25 eV": 23, "1.5 eV": 25, "2 eV": 21, "3 eV": 17, "5 eV": 12}, "colour_CIELAB": {"L*": 77, "a*": -1, "b*": 3, "C*": 3}, "sunlight_absorbed_by_an_opaque_piece_percent": 47, "daylight_through_a_10_nm_film_percent": 21, "width_of_hyperbolic_range_eV": 0.0, "absorption_of_a_small_sphere_in_water_um2_per_um3": {"400 to 700 nm": 12, "700 to 1350 nm": 4.7}, "mean_interband_ε2_from_800_to_2500_nm": 27}, "structure": {"cell": {"a": 10.285, "c": 4.153}, "sites": [["Ho", "1a", 0, 0, 0], ["Ho", "2f", 0, 0.5, 0.5], ["Ho", "4k", 0.3212, 0.3256, 0.5], ["Co", "4j", 0.1177, 0.7228, 0], ["In", "1c", 0.5, 0.5, 0], ["Ge", "4j", 0.1124, 0.287, 0], ["Ge", "4j", 0.2129, 0.5149, 0], ["Ge", "4k", 0.0646, 0.8039, 0.5]], "relaxed_in": "r²SCAN", "starting_structure": "a measured one from the Crystallography Open Database"}, "ground_state": {"method": "r²SCAN", "program": "our DFT code", "energy_above_hull_meV_per_atom": 0, "magnetic_order_without_4f_moments": "none"}, "notes_on_the_results": {"notes": ["The free electrons' plasma energy is 2.47 eV (1.6 across c and 3.6 along c). The plasmon is given for light polarised along c, where the crystal conducts best. That polarisation's ε₁ first rises through zero at 1.17 eV, but with an ε₂ of 16 that is too damped to count as a plasmon. The lowest zero that is sharp, or has little loss, is the plasmon at 16.43 eV.", "For light polarised along c, the ε₂ of the transitions between bands is already over 1 at 0.3 eV, the lowest energy that is looked at, so no onset is given. A clear window, in which it stays under 1 just above the plasmon, is looked for only where the plasmon lies under 5 eV.", "At 633 nm, depending on the polarisation, it reflects 52% across c and 48% along c, a contrast of 4 points.", "The absorption of a small sphere of it in water has no strong, clear peak between 0.5 and 5 eV, but rises to 46 μm² per μm³ by 5 eV. The sphere's plasmon needs ε₁ near −3.5 and a small ε₂.", "From 3.52 eV to 4.58 eV, ε₁ is negative for one polarisation and positive for another, and that is the widest of several such stretches. But to count as hyperbolic it has to be larger in size than ε₂ in both, and no such range is 0.05 eV wide. Within that stretch it comes nearest at 4.27 eV, where ε is −2.1 + 14i across c and 2.3 + 14i along c."]}, "run_times": {"this_property": ["Our DFT code, r²SCAN single point with independent-particle optics (24 atoms, 126 k-points, 63-point k-mesh for the optics, 348 bands, k·p interpolation between the k-points): 61 s on 16 vCPUs (AMD EPYC)."]}}